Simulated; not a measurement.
{"formula": "InAl(BO3)2", "space_group": "R-3", "property": "Seebeck coefficient against doping and temperature", "of": {"carriers": "electrons"}, "method": {"name": "Boltzmann equation at a constant relaxation time, on r²SCAN's bands with spin–orbit coupling", "program": "The DFT code and BoltzTraP2 26.3.1", "known_error": "In our only tests with gaps over 1 eV in r²SCAN, on three oxides and TiCoSb, whose gaps reach 2.2 eV, it fell short of all 14 measured coefficients, typically by a third."}, "notes": ["BoltzTraP2 interpolated the bands from 287 k-points that symmetry leaves distinct, and misses further points near the edges by about 1 meV.", "Each mass is that of one parabolic band with as many electrons and the same conductivity or Seebeck coefficient.", "The values without an axis are for grains of all orientations side by side.", "While one sign of carrier conducts, the coefficient depends on how the relaxation time changes with energy, and not on its length. The second set of values has scattering in proportion to the density of states, which in doped crystals missed measurements by more, nearly always falling short, and sometimes had the wrong sign.", "The highest power factor is sought among the dopings of 10¹⁷ to 10²¹ per cm³ that give the coefficient the carriers' own sign, and leave the Fermi level within 0.5 eV of the gap.", "Doping only moves the Fermi level in the static crystal's bands, which is crude at 10²¹ per cm³. Phonon drag and polarons are left out, and whether the crystal can be so doped or so heated isn't calculated.", "The remaining notes are on the crystal's structure and ground state.", "The gap in r²SCAN is typically 20 to 30% too narrow, by our tests."], "structure": {"cell": {"a": 4.647, "c": 14.637}, "sites": [["In", "3a", 0, 0, 0], ["Al", "3b", 0, 0, 0.5], ["B", "6c", 0, 0, 0.2421], ["O", "18f", 0.0233, 0.387, 0.9103]], "relaxed_in": "r²SCAN", "starting_structure": "a calculated one, made by putting other elements into a structure from the Materials Project or the Crystallography Open Database and relaxing it with the learned potential PET-OMat"}, "values": {"net_doping_per_cm3": [1e+18, 1e+19, 1e+20, 1e+21], "seebeck_coefficient_microvolt_per_K": {"300 K": [-436, -243, -86, -21], "600 K": [-527, -331, -150, -42], "900 K": [-582, -384, -196, -63]}, "seebeck_coefficient_with_scattering_by_density_of_states_microvolt_per_K": {"300 K": [-385, -196, -56, -5], "600 K": [-475, -280, -107, -12], "900 K": [-527, -330, -146, -20]}, "seebeck_coefficient_by_axis_microvolt_per_K": {"a": {"300 K": [-436, -243, -86, -21], "600 K": [-527, -331, -150, -42], "900 K": [-582, -384, -197, -63]}, "c": {"300 K": [-436, -243, -86, -21], "600 K": [-527, -331, -150, -42], "900 K": [-582, -384, -196, -61]}}, "conductivity_over_relaxation_time_1e18_per_ohm_m_s": {"300 K": [0.044, 0.43, 4.1, 31], "600 K": [0.042, 0.41, 4.0, 31], "900 K": [0.039, 0.39, 3.8, 30]}, "conductivity_over_relaxation_time_by_axis_1e18_per_ohm_m_s": {"a": {"300 K": [0.05, 0.49, 4.7, 36], "600 K": [0.047, 0.47, 4.5, 35], "900 K": [0.045, 0.45, 4.3, 34]}, "c": {"300 K": [0.032, 0.31, 3.0, 23], "600 K": [0.03, 0.3, 2.9, 22], "900 K": [0.029, 0.28, 2.8, 22]}}, "fermi_level_above_the_conduction_band_bottom_eV": {"300 K": [-0.07, 0.0, 0.11, 0.48], "600 K": [-0.19, -0.06, 0.09, 0.47], "900 K": [-0.33, -0.15, 0.06, 0.46]}, "conductivity_mass_in_electron_masses": {"300 K": [0.65, 0.65, 0.68, 0.9], "600 K": [0.68, 0.68, 0.71, 0.91], "900 K": [0.71, 0.72, 0.74, 0.94]}, "seebeck_mass_in_electron_masses": {"300 K": [0.64, 0.64, 0.65, 0.71], "600 K": [0.65, 0.65, 0.66, 0.71], "900 K": [0.66, 0.66, 0.67, 0.71]}, "highest_power_factor_over_relaxation_time_1e10_W_per_m_K2_s": {"300 K": 3.3, "600 K": 9.1, "900 K": 16}, "doping_at_that_power_factor_per_cm3": {"300 K": 5e+19, "600 K": 1e+20, "900 K": 2e+20}, "seebeck_coefficient_at_that_power_factor_microvolt_per_K": {"300 K": -130, "600 K": -135, "900 K": -140}, "gap_of_these_bands_eV": 4.84}, "ground_state": {"method": "r²SCAN", "program": "dft", "energy_above_hull_meV_per_atom": 0, "magnetic_order": "none"}, "notes_on_the_results": {"notes": ["The bands have a gap of 4.84 eV, against a gap of 4.83 eV without spin–orbit coupling.", "Within 0.3 eV of their bottom, the conduction bands have minima at Γ (one valley)."]}, "run_times": {"this_property": ["r²SCAN+SOC single point with band energies, 2 runs (10 atoms, 100 k-points): 8 s (bands at 241 k-points) and 10 s (bands at 78 k-points) on 16 vCPUs.", "r²SCAN+SOC single point with band energies (10 atoms, 100 k-points, bands at 8 k-points): 15 s on 4 vCPUs (Intel Xeon).", "BoltzTraP2, band interpolation and Boltzmann transport (10 atoms, 6 bands, 287 irreducible k-points): 9 s on 4 vCPUs (AMD EPYC).", "BoltzTraP2, band interpolation and search for valleys (10 atoms, 6 bands, 287 irreducible k-points): 5 s on 4 vCPUs (AMD EPYC).", "Together these used 6.7 vCPU-minutes."]}}